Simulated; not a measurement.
{"formula": "ZnGa2Se4", "space_group": "I-4", "property": "point defect", "of": {"defect": "Si on Ga's site", "site": ["Ga", "2c", 0, 0.5, 0.25]}, "method": {"name": "HSE06 supercell at one k-point, with the atoms held where r²SCAN left them after a search in PBEsol, and corrected for its size", "program": "VASP 6.6.1, with our DFT code for the band gap and the permittivities, and pydefect 0.10.1 for the correction", "known_error": "Twenty donors' levels were 0.13 eV from measured ones on average, but the eight deeper than 0.1 eV were 0.3 off and the worst 1.2."}, "notes": ["Charges from +1 to −1 were calculated, in a supercell of 56 atoms whose images lie 11.1 Å apart. There, at one mean-value k-point, away from Γ, VASP relaxed nine defect structures with PBEsol, and then, with r²SCAN, the best at each charge that the defect held. A relaxation stops, often at its first step in the second functional, once it is predicted to gain under 4 meV more in the first or 8 meV in the second, and that gain is counted. One that runs out of steps may have up to 50 meV left. The size correction (after Kumagai and Oba) uses a static permittivity of 9.6 to 10.1 by axis. Of two sites it is on the one that is lowest at a charge of +1, by 0.02 eV in PBEsol. Its other charges were started only there, and on another site its levels may differ.", "Only the nearest neighbours are listed, so longer bonds may be left out.", "The remaining notes are on the crystal's structure and ground state.", "The gap in r²SCAN is typically 20 to 30% too narrow, by our tests."], "caution": "Some of these results are doubtful; see the notes after them.", "values": {"host_band_gap_eV": 2.52, "stable_charges": [1, 0], "transition_levels": [{"charges": "+1/0", "above_valence_band_eV": 2.49, "below_conduction_band_eV": 0.03, "kind": "shallow donor"}]}, "structure": {"cell": {"a": 5.569, "c": 10.929}, "sites": [["Zn", "2a", 0, 0, 0], ["Ga", "2b", 0, 0, 0.5], ["Ga", "2c", 0, 0.5, 0.25], ["Se", "8g", 0.2362, 0.257, 0.6322]], "relaxed_in": "r²SCAN", "starting_structure": "a calculated one from the Materials Project"}, "ground_state": {"method": "r²SCAN", "program": "our DFT code", "energy_above_hull_meV_per_atom": 0, "magnetic_order": "none"}, "notes_on_the_results": {"notes": ["VASP then ran HSE06 on four of the defect's structures and on the perfect cell, with the atoms held. Those are the states that were stable in r²SCAN or might become so, and the hybrid hasn't tested any other charge. The valence-band top is the perfect cell's highest level, moved by r²SCAN's step from its k-point to the true top, and the gap of 2.5 eV is HSE06's by our DFT code.", "As the Fermi level rises through the gap, the defect's charge goes from +1 to 0. (+1/0) is shallow: no deeper state of its electron was found, and a hydrogen-like model with a calculated band mass of 0.18 free-electron masses binds it by roughly 0.026 eV. No negative state was found to be stable in the gap (though the crossing (+1/−1) lies only 0.05 eV inside the conduction band).", "Counting from the valence-band top, the study from r²SCAN's energies, in the same gap, has (+1/0) at 2.40 eV; (0/−1) at 2.51 eV. That study's energy at a charge of 0 isn't plain r²SCAN's, whose self-interaction tends to spread a carrier. The trapped electron's energy is taken from its orbital, as calculated in the same structure without that carrier. Not all of that study's levels are settled.", "At a charge of +1, it has 4 Se at 2.30 Å, where Ga had 4 Se at 2.42 Å.", "A shallow level's depth isn't the hybrid's own, since the model takes its mass and permittivity from the study in r²SCAN. HSE06 often makes so wide a gap too narrow, by a few tenths of an eV or, in the widest, by over 2 eV, so levels may lie further from one edge or both than is given, and one just inside the true gap may be missed."]}, "run_times": {"this_property": ["Our DFT code, r²SCAN single point (7 atoms, 4×4×4 k-mesh): 7 s on 4 vCPUs (AMD EPYC).", "Our DFT code, HSE06 single point with band energies (7 atoms, 4×4×4 k-mesh, bands at 2 k-points): 37 s on 16 vCPUs (AMD EPYC).", "Our DFT code, r²SCAN single point with band energies (7 atoms, 128 k-points, bands at 4 k-points): 13 s on 4 vCPUs (AMD EPYC).", "Our DFT code, r²SCAN DFPT Γ-point phonons, permittivity and Born charges with their ground state (7 atoms, 5×5×5 k-mesh, further k-points of its own for the field's response): 41 s on 16 vCPUs (AMD EPYC).", "pydefect, finite-size charge corrections, 13 runs: 2 to 4 s each on 4 vCPUs (AMD EPYC), summing to 31 s.", "Its runs, timed or not, include those on the perfect crystal, and the semilocal search for the defect's structures."]}}